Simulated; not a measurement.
{"formula": "Ba3Yb4O9", "space_group": "R3", "property": "spontaneous polarisation and its reversal", "method": {"name": "r²SCAN, with a search for a non-polar structure from which the Berry phase could be followed, at 0 K", "program": "The DFT code, with our own scripts for that search", "known_error": "The error of these figures isn't known, since our tests against measurement counted no such run."}, "notes": ["References were sought only in the crystal's primitive cell. An antipolar order that needs a larger cell wasn't tried, and could lie far lower, even below the crystal.", "The values leave out spin–orbit coupling.", "The remaining notes are on the crystal's structure and ground state.", "r²SCAN binds trivalent Yb too weakly, by about 0.6 eV for each Yb atom beyond its usual error, and divalent YbCl₂ by 0.4, in our tests against measurement. It also puts Yb's filled 4f levels too high, which narrows the gap of a compound of divalent Yb or closes it.", "Beside the open 4f shell of trivalent Ce, Eu or Yb, the gap in r²SCAN usually opens at the 4f levels, and was 4 to 8 times too narrow in our tests on five oxides.", "With spin–orbit coupling a gap in r²SCAN is usually too narrow, so it needn't be nearer the real one than the gap without.", "r²SCAN can choose the wrong magnetic order, or give one to a crystal that really has none."], "caution": "Some of these results are doubtful; see the notes after them.", "structure": {"cell": {"a": 6.013, "c": 25}, "sites": [["Ba", "3a", 0, 0, 0], ["Ba", "3a", 0, 0, 0.1624], ["Ba", "3a", 0, 0, 0.5839], ["Yb", "3a", 0, 0, 0.2991], ["Yb", "3a", 0, 0, 0.4232], ["Yb", "3a", 0, 0, 0.738], ["Yb", "3a", 0, 0, 0.8624], ["O", "9b", 0.0138, 0.5734, 0.0249], ["O", "9b", 0.1239, 0.3323, 0.9145], ["O", "9b", 0.2391, 0.8897, 0.4684]], "relaxed_in": "r²SCAN", "starting_structure": "a calculated one from the Materials Project"}, "values": {"spontaneous_polarisation_μC_per_cm2": null, "switching_barrier_upper_bound_meV_per_atom": null, "polar_well_depth_upper_bound_meV_per_atom": null, "ideal_switching_field_upper_bound_MV_per_cm": null}, "ground_state": {"method": "r²SCAN", "program": "dft", "energy_above_hull_meV_per_atom": 0, "magnetic_order": "ferromagnetic", "kind_of_order_is_decided_in_this_method": false}, "notes_on_the_results": {"notes": ["Those differ slightly, which adds to the error of any difference between the runs, and can by itself fail a check.", "No polarisation or barrier is given. The reference is a non-polar structure halfway to the reversed crystal, but it came out with no gap, or one under 0.15 eV, which in a magnet may be a failing of the calculation. Each atom is taken straight to a nearby place of its kind in the reversed copy, so routes on which a group turns far, and most on which layers slide, aren't tried.", "Relaxed with its symmetry held, the reference has space group R-3, and came out 34.2 meV per atom above the crystal.", "With its own axes and origin, it has a = 6.017 Å and c = 24.991 Å, with Ba at 3a (0, 0, 0), Ba at 6c (0, 0, 0.4189), Yb at 6c (0, 0, 0.1575), Yb at 6c (0, 0, 0.2817), O at 9e (0.5, 0, 0) and O at 18f (0.0136, 0.4406, 0.4446).", "This reference did relax, but we give no depth for the polar well where a calculation on its route failed or is in doubt.", "The search went on to far references, which take a large shear, or a shift of over 1.2 Å for some atom or 0.56 Å as a root mean square, but any that DFT was given couldn't be relaxed, or changed too far as it relaxed.", "The remaining notes are on the crystal's structure and ground state.", "The crystal's relaxation moved far from the starting structure.", "The magnetic order is undecided, since an order that lay near or below parallel spins in rougher runs has no final run on this structure.", "A distortion to a lower symmetry shifts atoms by up to 0.03 Å, which is averaged out in the structure that is given."]}, "run_times": {"this_property": ["r²SCAN relaxation, 4 runs (16 atoms, spin-polarised): from 2.9 min (81 k-points, 8 steps) to 91 min (90 k-points, 31 steps) on 16 vCPUs (AMD EPYC), summing to 1.9 h.", "r²SCAN relaxation, with its SCF unconverged, 2 runs (16 atoms, spin-polarised): 91 s (196 k-points) and 2.8 min (90 k-points) on 16 vCPUs (AMD EPYC).", "r²SCAN single point (16 atoms, 320 k-points, spin-polarised): 1.9 min on 16 vCPUs (AMD EPYC).", "r²SCAN single point with band energies, 5 runs (16 atoms, 320 k-points, bands at 149 k-points, spin-polarised): 2.2 to 9.4 min each on 16 vCPUs (AMD EPYC), summing to 19 min.", "r²SCAN relaxation (16 atoms, 75 k-points, spin-polarised, 7 steps): 54 s on 16 vCPUs (AMD EPYC).", "r²SCAN single point (16 atoms, 140 k-points, spin-polarised): 48 s on 16 vCPUs (AMD EPYC).", "Together these used 37 vCPU-hours."]}}